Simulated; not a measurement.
{"formula": "ScRhSb", "space_group": "F-43m", "property": "relaxed structure and formation energy", "method": {"name": "r²SCAN", "program": "dft", "known_error": "On compounds other than oxides and halides in our tests, it missed measured formation enthalpies by 0.06 eV per atom and volumes by 1.6% on average. Its competing phases and elements may have used one too. Put on one zero, their energies agreed within 0.13 meV per atom in nine of ten, but about one magnetic run in fifty ended in another state."}, "notes": ["A learned potential took the relaxation's first steps, and DFT finished it. No distortion of lower symmetry was looked for, except any that an order of spins or orbitals brings, so the crystal may be unstable against one.", "The values with spin–orbit coupling rest on a further run, with no atom moved. All the others leave it out.", "The hull is built from a list of measured and predicted phases of these elements, in the same method. Most of those were relaxed by a learned potential and then loosely by DFT, which in a few left the potential's cell as it was.", "In our tests the cohesive energies of 22 transition metals missed by 0.4 eV per atom on average, and a compound carries its elements' errors in proportion.", "The states at the Fermi level are averaged over about 0.1 eV.", "The formation energy is relative to hcp Sc (ferromagnetic in r²SCAN, unlike the real metal; the moments lower that metal by about 40 meV per Sc atom), fcc Rh and rhombohedral Sb.", "Our list of phases has no other structure of this formula, so none was compared."], "structure": {"cell": {"a": 6.285}, "sites": [["Sc", "4a", 0, 0, 0], ["Rh", "4c", 0.25, 0.25, 0.25], ["Sb", "4b", 0.5, 0.5, 0.5]], "relaxed_in": "r²SCAN", "before_relaxation": {"source": "a calculated one, made by putting other elements into a structure from the Materials Project or the Crystallography Open Database and relaxing it with the learned potential PET-OMat", "space_group": "F-43m", "cell": {"a": 6.319}, "sites": [["Sc", "4a", 0, 0, 0], ["Rh", "4c", 0.25, 0.25, 0.25], ["Sb", "4b", 0.5, 0.5, 0.5]]}}, "values": {"formation_energy_eV_per_atom": -1.05, "energy_above_hull_meV_per_atom": 0, "cohesive_energy_eV_per_atom": 5.05, "band_gap_eV": 0.0, "states_at_fermi_level_per_eV_per_atom": 0.86, "unenhanced_sommerfeld_coefficient_mJ_per_K2_per_mol_of_atoms": 2.04, "density_g_per_cm3": 7.21, "volume_Å3_per_atom": 20.69, "magnetic_order": "none", "formation_energy_with_spin_orbit_eV_per_atom": -1.045, "band_gap_with_spin_orbit_eV": 0.0, "states_at_fermi_level_with_spin_orbit_per_eV_per_atom": 0.86, "dimensions_of_bonding": 3, "is_polar": false, "nearest_neighbours_Å": {"Rh–Sb": 2.72, "Sc–Rh": 2.72}, "neighbours": {"Sc": "4 Rh at 2.72 Å and 6 Sb at 3.14 Å", "Rh": "4 Sb at 2.72 Å and 4 Sc at 2.72 Å", "Sb": "4 Rh at 2.72 Å and 6 Sc at 3.14 Å"}, "lowest_mixture_of_other_formulas": [{"formula": "ScRh2Sb", "space_group": "I4/mmm", "share_of_atoms": 0.667, "formation_energy_eV_per_atom": -0.865, "structure_is_from": "OQMD"}, {"formula": "ScSb", "space_group": "Fm-3m", "share_of_atoms": 0.333, "formation_energy_eV_per_atom": -1.121, "structure_is_from": "the Materials Project"}], "energy_above_that_mixture_meV_per_atom": -99}, "notes_on_the_results": {"notes": ["The relaxed crystal is itself among the listed phases, one from OQMD.", "No lower state came from starting with parallel or opposed spins."]}, "run_times": {"relaxation_and_ground_state": ["The learned potential PET-MAD, first guess at the structure, which DFT may not use (3 atoms): 11 s on 4 vCPUs (AMD EPYC).", "r²SCAN single point, 11 runs: from 3 s (3 atoms, 5×5×5 k-mesh, spin-polarised) to 14 s (6 atoms, 256 k-points, spin-polarised, light settings) on 4 vCPUs, summing to 73 s.", "r²SCAN relaxation, 2 runs (3 atoms): 6 s (9×9×9 k-mesh, 4 steps) and 8 s (15×15×15 k-mesh, 3 steps) on 4 vCPUs.", "r²SCAN single point with band energies (3 atoms, 9×9×9 k-mesh, bands at 132 k-points): 4 s on 4 vCPUs (AMD EPYC 9R45).", "r²SCAN single point with density of states (3 atoms, 13×13×13 k-mesh): 7 s on 4 vCPUs (Intel Xeon Platinum 8375C).", "r²SCAN+SOC single point with density of states (3 atoms, 13×13×13 k-mesh): 13 s on 16 vCPUs (AMD EPYC).", "Together these used 11 vCPU-minutes."]}}